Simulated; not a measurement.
{"reaction": "TaCl4(OMe) → TaHCl4 + HCHO", "what": "β-Hydride elimination from OMe in tetrachloro(methoxo)tantalum, in the gas", "ligands": {"OMe": "methoxo"}, "about": "Each species is calculated as one uncharged molecule in vacuum, in its lowest form found, whatever its form in a real solid, liquid or vapour. Molecules are chosen to fill series, and some have never been made.", "series": ["β-Hydride elimination from X in TaCl4X, in the gas", "β-Hydride elimination from OMe in Ta(OMe)Z4, in the gas"], "method": {"program": "The DFT code, in Gaussian basis sets, with all electrons and scalar relativity (X2C).", "structures": "Shapes, conformers and spins were searched with the learned potential OrbMol-v2. The lowest few of each spin were then relaxed in PBE0-D3(BJ), which also gave the harmonic vibrations. That used x2c-TZVPPall on C and H, and the energies' basis on other atoms.", "energies": "Single points on those structures, each with a search for lower electronic states, in x2c-TZVPPall (quadruple zeta from K on) with added diffuse functions, and with no counterpoise correction. Open shells are unrestricted, and so is a singlet where that lowers it. Each species has the spin that is lowest in ωB97M-V, which is the main method. ωB97M(2) is a double hybrid.", "CCSD(T)": "On restricted Hartree–Fock orbitals, in x2c-TZVPPall, plus MP2's change on going to x2c-QZVPPall with added diffuse functions. Hf to Hg instead have cc-pwCVTZ-PP and cc-pwCVQZ-PP, with core potentials. The valence is correlated, with any shells just under it, and the rest is frozen. It isn't extrapolated to a complete basis.", "thermal_terms": "An ideal gas at 1 bar, of rigid rotors with PBE0-D3(BJ)'s unscaled harmonic vibrations. The entropy of modes under about 100 cm⁻¹ is damped by Grimme's formula. Only one conformer counts, so entropies and free energies of floppy molecules are rough. All the methods share these terms, and the spin–orbit shift.", "charges_and_bond_orders": "Intrinsic charges and spin populations come from the DFT code's own form of intrinsic atomic orbitals, and bond orders are Wiberg–Mayer indices in similar orbitals.", "spin_orbit_coupling": "Its shift is that of self-consistent two-component PBE0, in a triple-zeta basis with spin–orbit core potentials on heavy atoms. A light degenerate radical has its first-order lowering instead, and a free F, Cl or Br atom has its hydride's shift plus that lowering (an atom's from the DFT code's built-in PBE atom)."}, "check_against_measurements": "This kind of step is unchecked, as the check had no such case. On 16 measured enthalpies of reductive elimination (of H2, CH4, SiH4 or a halogen, mostly from groups 13 and 14), ωB97M-V is off by a mean of 11 kJ/mol (3.7%), and passes the marks that were set beforehand.", "check_of_the_search": "Of 139 random reactions that were searched again, with 2.5 times the effort and other random starts, 0 of 263 species and 2 of 32 saddles came out over 4 kJ/mol lower. The largest fall in a barrier was 41 kJ/mol (13%). The reaction enthalpies moved by a mean of 0.1 kJ/mol (0.04%). That leaves out 1 whose repeat hadn't ended.", "products_less_reactants": {"enthalpy_at_298_K_kJ_per_mol": {"ωB97M-V": 235.5, "PBE0-D3(BJ)": 244.7, "r²SCAN-D4": 249.4, "ωB97M(2)": 242.4, "CCSD(T)": 243.3}, "agreement": "The 5 values agree on its sign. They span 14 kJ/mol, or 6% of ωB97M-V's.", "its_parts_kJ_per_mol": {"ωB97M-V electronic energy": 255.2, "spin–orbit shift": -0.7, "PBE0-D3(BJ) zero-point energy": -20.5, "heating to 298 K": 1.5}, "PBE0-D3(BJ)_entropy_at_298_K_J_per_mol_K": 154, "ωB97M-V_Gibbs_energy_at_1_bar_kJ_per_mol": {"298 K": 190, "500 K": 157, "700 K": 124}, "D3(BJ)_dispersion's_part_of_PBE0's_value_kJ_per_mol": 8.9}, "barrier": {"path": "One step, in the reactant's spin, in which a hydrogen moves from the ligand's β carbon to the centre, through a four-membered ring. No other mechanism was searched, and one may be faster.", "search": "It's the lowest found in 16 tries with the learned potential OrbMol-v2, refined in PBE0-D3(BJ). It was followed downhill to both sides in PBE0-D3(BJ) too.", "check_against_measurements": "This reaction counts as unchecked, as the check had too few cases like it. A check on 9 measured activation energies (of β-hydride elimination from alkyls of B, Al and Ga, and of the decay of SiH4, Si2H6 and GeH4) missed its marks, as only 5 gave a saddle in PBE0. With ωB97M-V added for such saddles, 9 of the same cases give one, and ωB97M-V is off by a mean of 10 kJ/mol (6.3%), and most on Si2H6, whose saddle lies under its products. Its changes between like molecules are 83% off, and too few are clear for a verdict.", "notes": ["In enthalpy the saddle lies below the separate products, so parting those takes more than this barrier."], "from_the_separate_reactants_to_the_saddle_without_tunnelling": {"enthalpy_at_298_K_kJ_per_mol": {"ωB97M-V": 212.8, "PBE0-D3(BJ)": 224.9, "r²SCAN-D4": 223.5, "ωB97M(2)": 217.1, "CCSD(T)": 221.3}, "agreement": "The 5 values agree on its sign. They span 12 kJ/mol, or 6% of ωB97M-V's.", "its_parts_kJ_per_mol": {"ωB97M-V electronic energy": 228.2, "spin–orbit shift": -0.1, "PBE0-D3(BJ) zero-point energy": -13.9, "heating to 298 K": -1.5}, "PBE0-D3(BJ)_entropy_at_298_K_J_per_mol_K": -6, "ωB97M-V_Gibbs_energy_at_1_bar_kJ_per_mol": {"298 K": 215, "500 K": 214, "700 K": 214}, "D3(BJ)_dispersion's_part_of_PBE0's_value_kJ_per_mol": -3.3}, "saddle_in_PBE0-D3(BJ)": {"imaginary_wavenumber_cm⁻¹": 338, "breaking": [{"bond": "C–H", "length_Å": 2.151, "order": 0.08}, {"bond": "Ta–O", "length_Å": 2.291, "order": 0.3}], "forming": [{"bond": "Ta–H", "length_Å": 1.785, "order": 0.69}], "moving_hydrogen's_intrinsic_charge_e": -0.23, "centre's_intrinsic_charge_e": 1.26, "atoms_Å": "Ta 0.000 0.000 0.000; Cl 2.048 -0.919 -0.223; Cl -0.996 -1.381 -1.549; Cl -0.917 -0.919 1.897; Cl 0.825 1.954 0.938; C -2.005 1.980 -0.675; O -2.037 1.044 0.111; H -0.169 1.114 -1.384; H -2.777 2.067 -1.453; H -1.274 2.791 -0.572"}}, "rates": {"method": "Transition-state theory for this one path, with no tunnelling or recrossing. It's capped where the step or its reverse would outrun the collisions of hard spheres 5 Å across. It's the forward rate alone, in the high-pressure limit, so a small molecule at a reactor's pressure can be far slower, and a surface far faster. The rates aren't checked against measurements, and an error of 10 kJ/mol changes one 8-fold at 300 °C. The methods share their entropies, whose error can be tenfold too, and isn't in the spread.", "200 °C": {"log10_of_the_rate_per_s": {"ωB97M-V": -10.7, "PBE0-D3(BJ)": -12.0, "r²SCAN-D4": -11.8, "ωB97M(2)": -11.1, "CCSD(T)": -11.6}, "spread_across_methods_in_powers_of_ten": 1.3, "in_ωB97M-V": {"set_by": "the saddle", "ΔH_kJ_per_mol": 212, "log10_of_the_prefactor_of_exp(−ΔH/RT)_per_s": 12.8}}, "300 °C": {"log10_of_the_rate_per_s": {"ωB97M-V": -6.4, "PBE0-D3(BJ)": -7.5, "r²SCAN-D4": -7.4, "ωB97M(2)": -6.8, "CCSD(T)": -7.2}, "spread_across_methods_in_powers_of_ten": 1.1, "in_ωB97M-V": {"set_by": "the saddle", "ΔH_kJ_per_mol": 212, "log10_of_the_prefactor_of_exp(−ΔH/RT)_per_s": 12.9}}, "400 °C": {"log10_of_the_rate_per_s": {"ωB97M-V": -3.4, "PBE0-D3(BJ)": -4.4, "r²SCAN-D4": -4.3, "ωB97M(2)": -3.8, "CCSD(T)": -4.1}, "spread_across_methods_in_powers_of_ten": 0.9, "in_ωB97M-V": {"set_by": "the saddle", "ΔH_kJ_per_mol": 212, "log10_of_the_prefactor_of_exp(−ΔH/RT)_per_s": 13.0}}}, "species": [{"species": "TaCl4(OMe)", "name": "tetrachloro(methoxo)tantalum", "formula": "CH3Cl4OTa", "spin": "singlet", "starts_relaxed": {"by the learned potential": 24, "by DFT, until clearly higher": 2}, "in_PBE0-D3(BJ)": {"bonds_to_the_centre": [{"ligand": "Cl", "count": 1, "distances_Å": {"Ta–Cl": 2.305}, "bond_order": 0.96, "relaxed_force_constant_N_per_m": 214, "ligand's_intrinsic_charge_e": -0.31}, {"ligand": "Cl", "count": 2, "distances_Å": {"Ta–Cl": 2.277}, "bond_order": 1.02, "relaxed_force_constant_N_per_m": 230, "ligand's_intrinsic_charge_e": -0.28}, {"ligand": "Cl", "count": 1, "distances_Å": {"Ta–Cl": 2.334}, "bond_order": 0.89, "relaxed_force_constant_N_per_m": 219, "ligand's_intrinsic_charge_e": -0.37}, {"ligand": "OMe", "count": 1, "distances_Å": {"Ta–O": 1.842}, "bond_order": 1.13, "relaxed_force_constant_N_per_m": 469, "ligand's_intrinsic_charge_e": -0.18}], "angles_degrees": {"Cl–Ta–Cl": [87, 91, 117, 121, 122], "Cl–Ta–O": [86, 92, 93, 173]}, "centre's_charge_e": {"intrinsic": 1.41, "Bader": 2.69}, "dipole_moment_D": 3.96, "highest_filled_level_eV": -8.66, "orbital_gap_eV": 6.05, "zero_point_energy_kJ_per_mol": 124.4, "entropy_at_298_K_J_per_mol_K": 446, "strongest_harmonic_infrared_bands_[cm⁻¹,km/mol]": [[344, 50], [386, 61], [401, 161], [544, 68], [1209, 421]], "atoms_Å": "Ta 0.000 0.000 0.000; Cl -1.025 1.574 -1.336; Cl -1.195 -1.416 1.324; Cl 0.026 1.619 1.681; Cl 2.266 -0.196 0.077; C -0.477 -1.554 -2.733; O -0.137 -1.122 -1.454; H -0.958 -0.732 -3.270; H -1.165 -2.398 -2.661; H 0.424 -1.863 -3.265"}}, {"species": "TaHCl4", "name": "tetrachlorohydridotantalum", "formula": "HCl4Ta", "spin": "singlet", "starts_relaxed": {"by the learned potential": 16, "by DFT, until clearly higher": 3}, "in_PBE0-D3(BJ)": {"bonds_to_the_centre": [{"ligand": "H", "count": 1, "distances_Å": {"Ta–H": 1.722}, "bond_order": 0.84, "relaxed_force_constant_N_per_m": 228, "ligand's_intrinsic_charge_e": -0.16}, {"ligand": "Cl", "count": 2, "distances_Å": {"Ta–Cl": 2.29}, "bond_order": 1.01, "relaxed_force_constant_N_per_m": 252, "ligand's_intrinsic_charge_e": -0.28}, {"ligand": "Cl", "count": 2, "distances_Å": {"Ta–Cl": 2.26}, "bond_order": 1.07, "relaxed_force_constant_N_per_m": 268, "ligand's_intrinsic_charge_e": -0.25}], "angles_degrees": {"Cl–Ta–Cl": [96, 122, 157], "Cl–Ta–H": [78, 119]}, "centre's_charge_e": {"intrinsic": 1.21, "Bader": 2.47}, "dipole_moment_D": 0.45, "highest_filled_level_eV": -8.66, "orbital_gap_eV": 5.42, "zero_point_energy_kJ_per_mol": 33.9, "entropy_at_298_K_J_per_mol_K": 381, "strongest_harmonic_infrared_bands_[cm⁻¹,km/mol]": [[368, 20], [383, 256], [409, 11], [906, 17], [1986, 88]], "atoms_Å": "Ta 0.000 0.000 0.000; H 0.245 1.136 -1.271; Cl 2.252 -0.191 -0.365; Cl -2.119 0.804 -0.321; Cl -0.493 -2.144 -0.519; Cl 0.180 0.693 2.144"}}, {"species": "HCHO", "name": "formaldehyde", "formula": "CH2O", "smiles": "C=O", "spin": "singlet"}], "run_times": ["search over shapes, conformers and spins, with the learned potential OrbMol-v2, 3 runs (4 to 10 atoms): 12 to 34 s each on 4 vCPUs (AMD EPYC, Intel Xeon).", "PBE0-D3(BJ) relaxations and vibrations, in the DFT code (10 atoms): 390 s on 8 vCPUs (AMD EPYC).", "single points in four functionals, with PBE0's charges and bond orders, in the DFT code, 2 runs (10 atoms): 114 to 116 s each on 8 vCPUs (AMD EPYC).", "PBE0-D3(BJ) relaxations and vibrations, in the DFT code, 2 runs (4 to 6 atoms): 8 to 422 s each on 4 vCPUs (AMD EPYC).", "single points in four functionals, with PBE0's charges and bond orders, in the DFT code, 2 runs (4 to 6 atoms): 11 to 115 s each on 4 vCPUs (AMD EPYC).", "PBE0 single points without and with spin–orbit coupling, in the DFT code, 4 runs (4 to 10 atoms): 3 to 27 s each on 4 vCPUs (AMD EPYC).", "CCSD(T) in a triple-zeta basis, and MP2 in a quadruple-zeta one, in the DFT code, 3 runs (6 to 10 atoms): 32 to 250 s each on 16 vCPUs (AMD EPYC).", "CCSD(T) in a triple-zeta basis, and MP2 in a quadruple-zeta one, in the DFT code (4 atoms): 4 s on 4 vCPUs (AMD EPYC).", "search for the saddle point, with the learned potential OrbMol-v2 (10 atoms): 97 s on 4 vCPUs (Intel Xeon).", "PBE0-D3(BJ) saddle search and vibrations, in the DFT code (10 atoms): 877 s on 8 vCPUs (AMD EPYC)."]}